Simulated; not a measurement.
{"formula": "Cs2(N3)I", "space_group": "P4/mbm", "property": "electric field gradients and quadrupole couplings", "method": {"name": "r²SCAN+rVV10", "program": "dft", "known_error": "In our tests on 74 crystals, 83 quadrupole couplings of various elements lay typically 10% from the measured ones, and within 25% four times in five, though small ones can be far off."}, "notes": ["The gradients are for atoms at rest. Vzz is the tensor's principal value of largest size. A coupling is the size of eQVzz/h, for the isotope's tabulated quadrupole moment Q (Stone, IAEA, INDC(NDS)-0833, 2021). A site's number counts its element's sites in the structure's order.", "Spin–orbit coupling is left out, which can move the gradients at and beside I. In our tests it moved some heavy elements' by next to nothing, and Bi's in Bi₂Se₃ by over half.", "The remaining notes are on the crystal's structure and ground state.", "r²SCAN makes azides too stable beside N₂. So an azide can seem stable though the real one would release energy by giving off N₂.", "The gap in r²SCAN+rVV10 is typically 20 to 30% too narrow, by our tests.", "With spin–orbit coupling a gap in r²SCAN+rVV10 is usually too narrow, so it needn't be nearer the real one than the gap without."], "values": {"sites": {"Cs": {"Vzz_1e21_V_per_m2": 0.3, "asymmetry": 0.0, "isotope": "133Cs", "quadrupole_coupling_size_MHz": 0.025, "highest_NQR_line_MHz": 0.005}, "N1": {"Vzz_1e21_V_per_m2": -1.37, "asymmetry": 0.01, "isotope": "14N", "quadrupole_coupling_size_MHz": 0.679, "highest_NQR_line_MHz": 0.512}, "N2": {"Vzz_1e21_V_per_m2": 4.17, "asymmetry": 0.02, "isotope": "14N", "quadrupole_coupling_size_MHz": 2.06, "highest_NQR_line_MHz": 1.56}, "I": {"Vzz_1e21_V_per_m2": 2.17, "asymmetry": 0.15, "Vzz_axis": "along c", "isotope": "127I", "quadrupole_coupling_size_MHz": 36.1, "highest_NQR_line_MHz": 10.8}}}, "structure": {"cell": {"a": 6.471, "c": 8.374}, "sites": [["Cs", "4e", 0, 0, 0.2606], ["N", "2c", 0, 0.5, 0.5], ["N", "4h", 0.1287, 0.6287, 0.5], ["I", "2d", 0, 0.5, 0]], "relaxed_in": "r²SCAN+rVV10", "starting_structure": "a calculated one from the Alexandria database"}, "ground_state": {"method": "r²SCAN+rVV10", "program": "dft", "energy_above_hull_meV_per_atom": 0, "magnetic_order": "none"}, "notes_on_the_results": {"notes": ["By Löwdin's projections, I's p orbital along the axis of Vzz holds 1.78 electrons, and the two across it 1.78 each on average. These counts move charge from anions to cations, so they compare only between sites with like neighbours, and to about 0.03 electron. In our tests an imbalance of under 0.2 electron followed the gradient poorly."]}, "run_times": {"this_property": ["r²SCAN+rVV10 single point with electric field gradients (12 atoms, 96 k-points): 17 s on 4 vCPUs (Intel Xeon).", "r²SCAN+rVV10 single point (12 atoms, 96 k-points): 31 s on 4 vCPUs (Intel Xeon).", "Together these used 3.2 vCPU-minutes."]}}